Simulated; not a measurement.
{"formula": "C2H5O6P", "space_group": "P2_1/c", "property": "effective masses", "method": {"name": "r²SCAN+rVV10 without spin–orbit coupling or phonons, as the bare bands' conductivity masses, averaged over each edge's carriers at 300 K", "program": "The DFT code and BoltzTraP2 26.3.1"}, "notes": ["A carrier's mass is the harmonic mean over directions.", "The distance to the next band is the least at one k-point, among the states within 0.1 eV of the edge.", "Values are capped at 50 mₑ. A heavier mass is only rough, and the interpolation's noise can make it far too light.", "Coordinates of k are in the reciprocal axes of the conventional cell.", "The remaining notes are on the crystal's structure and ground state.", "In a crystal of molecules, the gap in r²SCAN+rVV10 was typically 35 to 45% narrower than by G₀W₀ in our tests."], "structure": {"cell": {"a": 14.605, "b": 4.647, "c": 8.045, "beta": 104.58}, "sites": [["C", "4e", 0.1166, 0.1658, 0.1103], ["C", "4e", 0.2074, 0.1737, 0.6834], ["H", "4e", 0.0164, 0.6888, 0.4145], ["H", "4e", 0.2008, -0.0392, 0.6238], ["H", "4e", 0.218, 0.1427, 0.8215], ["H", "4e", 0.3487, 0.7085, 1.0079], ["H", "4e", 0.4889, 0.2103, 0.855], ["P", "4e", 0.3632, 0.0182, 0.2781], ["O", "4e", 0.0439, 0.2113, 0.6483], ["O", "4e", 0.1129, 0.5507, 0.5216], ["O", "4e", 0.2841, 0.1804, 0.1409], ["O", "4e", 0.3084, 0.6338, 0.8942], ["O", "4e", 0.4111, 0.6779, 0.6786], ["O", "4e", 0.4306, 0.2363, 0.3934]], "relaxed_in": "r²SCAN+rVV10", "starting_structure": "a measured one from the Crystallography Open Database"}, "values": {"electron_mass_mₑ": 13, "electron_masses_by_direction_mₑ": {"along b": 4.5, "along c": "over 50", "normal to the bc plane": "over 50"}, "electron_density_of_states_mass_mₑ": 14, "effective_density_of_conduction_states_at_300_K_per_cm3": 1.3e+21, "conduction_bottom_at": "zone-boundary point k = (0.5, 0.5, 0)", "distance_to_the_next_conduction_band_eV": 0.0, "hole_mass_mₑ": 14, "hole_masses_by_direction_mₑ": {"along b": 5.1, "at 3° from [101]": "over 50", "at 20° from c": "over 50"}, "hole_density_of_states_mass_mₑ": 14, "effective_density_of_valence_states_at_300_K_per_cm3": 1.2e+21, "valence_top_at": "near k = (0.08, 0.47, 0)", "distance_to_the_next_valence_band_eV": 0.0}, "ground_state": {"method": "r²SCAN+rVV10", "program": "dft", "energy_above_hull_meV_per_atom": 102, "magnetic_order": "none"}, "notes_on_the_results": {"notes": ["The conduction band comes within 0.02 eV of its bottom at a point near k = (0.08, 0.47, 0) too.", "Electrons, whose edge lies at the zone-boundary point k = (0.5, 0.5, 0): 4.55 mₑ along b, 67 along c and 9700 normal to the bc plane, with a harmonic mean of 12.8. Their band comes within 0.02 eV of that edge at a point near k = (0.08, 0.47, 0), where the gap counts as direct. Their density-of-states mass, with all bands and valleys, is 13.6 mₑ. Two bands meet at the edge, to within 5 meV.", "Holes, whose edge lies at a point near k = (0.08, 0.47, 0): 5.08 mₑ along b, 67 at 3° from [101] and 99 at 20° from c, with a harmonic mean of 13.5. Their density-of-states mass, with all bands and valleys, is 13.5 mₑ. At the edge's own wavevector, the next band lies 0.02 eV lower. Among the states within 0.1 eV of the edge, that vertical distance falls to zero.", "The remaining notes are on the crystal's structure and ground state.", "Its volume ends 7% smaller than in the measured structure from which it began. The calculation leaves out thermal and zero-point expansion."], "on_the_method": {"known_error": "We have no test on crystals of molecules or on bands as narrow as its electrons' and holes', whose masses depend strongly on the functional, and whose real carriers often hop as small polarons."}}, "run_times": {"this_property": ["r²SCAN+rVV10 single point with band energies, 5 runs (56 atoms, 18 k-points): from 10 s (bands at 2 k-points) to 65 s (bands at 320 k-points) on 16 vCPUs, summing to 2.6 min.", "BoltzTraP2, band interpolation and Boltzmann transport (56 atoms, 9 bands, 96 irreducible k-points): 3 s on 4 vCPUs (AMD EPYC).", "Together these used 42 vCPU-minutes."]}}